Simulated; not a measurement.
{"formula": "NiCu3", "space_group": "R-3m", "property": "electric field gradients and quadrupole couplings", "method": {"name": "r²SCAN", "program": "our DFT code", "known_error": "In our tests on 74 crystals, 83 quadrupole couplings of various elements lay typically 10% from the measured ones, and within 25% four times in five, though small ones can be far off."}, "notes": ["The gradients are for atoms at rest. Vzz is the tensor's principal value of largest size. A coupling is the size of eQVzz/h, for the isotope's tabulated quadrupole moment Q (Stone, IAEA, INDC(NDS)-0833, 2021).", "The gradient at Ni is less sure than the known error says. In our repeats of gradients over 0.3 × 10²¹ V/m² that passed our other checks, our DFT code's and VASP's sizes differed by over a quarter at 17 of 48 sites of Ni and 12 of 44 of Ir, against 4% of all others."], "caution": "Some of these results are doubtful; see the notes after them.", "values": {"sites": {"Ni": {"Vzz_1e21_V_per_m2": 1.08, "asymmetry": 0.0, "isotope": "61Ni", "quadrupole_coupling_size_MHz": 4.23, "highest_NQR_line_MHz": 2.11}, "Cu": {"Vzz_1e21_V_per_m2": -1.01, "asymmetry": 0.25, "Vzz_axis": "at 31° to its shortest bond (to Ni)", "isotope": "63Cu", "quadrupole_coupling_size_MHz": 5.37, "highest_NQR_line_MHz": 2.71}}}, "structure": {"cell": {"a": 7.968, "c": 2.438}, "sites": [["Ni", "3a", 0, 0, 0], ["Cu", "9e", 0.5, 0, 0]], "relaxed_in": "r²SCAN", "starting_structure": "a calculated one from the Alexandria database"}, "ground_state": {"method": "r²SCAN", "program": "our DFT code", "energy_above_hull_meV_per_atom": 68, "magnetic_order": "none"}, "notes_on_the_results": {"notes": ["By Löwdin's projections, Cu's d orbitals hold 9.79 electrons, and dxy + dx²−y² − (dxz + dyz)/2 − dz² is +0.01, with z along the axis of Vzz. These counts move charge from anions to cations, so they compare only between sites with like neighbours, and to about 0.03 electron. A positive imbalance makes Vzz more positive, but uneven p orbitals, which aren't counted, often outweigh it.", "At Ni, a coarser mesh of k-points may change the gradient by up to a quarter, or by 0.04 × 10²¹ V/m² where it is small.", "The remaining notes are on the crystal's structure and ground state.", "Another structure of this formula, one built by analogy with a form of PdCu₃, in space group P4/mmm, lies 42 meV per atom below the crystal."]}, "run_times": {"this_property": ["Our DFT code, r²SCAN single point with electric field gradients (4 atoms, 24,334 k-points): 27 s on 16 vCPUs (AMD EPYC).", "Our DFT code, r²SCAN single point with electric field gradients (4 atoms, 9,826 k-points): 38 s on 4 vCPUs (AMD EPYC).", "Our DFT code, r²SCAN single point (4 atoms, 5,488 k-points): 32 s on 4 vCPUs (AMD EPYC).", "Together these used 12 vCPU-minutes."]}}